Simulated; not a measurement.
{"formula": "C5H2N4", "space_group": "Pca2_1", "property": "relaxed structure and formation energy", "method": {"name": "r²SCAN+rVV10", "program": "dft", "known_error": "On molecular and organic crystals with hydrogen in our tests, none with a Hubbard U, it put 14 formation energies 0.1 eV per atom below their measured enthalpies, and made volumes 5% too small, on average. Its competing phases and elements may have used any of our builds. Put on one zero, their energies agreed within 0.13 meV per atom in nine of ten, but about one magnetic run in fifty ended in another state."}, "notes": ["The hull is built from a list of measured and predicted phases of these elements, in the same method. Most of those were relaxed by a learned potential and then loosely by DFT, which in a few left the potential's cell as it was.", "The cohesive energy is relative to free atoms, and not to free molecules.", "An organic compound can lie far above the hull and still keep, since its bonds change only over high barriers.", "The groups are judged by their atoms' distances, and leave out bonds to metals.", "A label such as C1 counts that element's sites, in the structure's order.", "The formation energy is relative to graphite, H₂ molecules and N₂ molecules.", "Our list of phases has no other structure of this formula, so none was compared.", "In a crystal of molecules, the gap in r²SCAN+rVV10 was typically 35 to 45% narrower than by G₀W₀ in our tests."], "structure": {"cell": {"a": 13.097, "b": 5.719, "c": 6.873}, "sites": [["C", "4a", 0.0067, 0.0107, -0.0044], ["C", "4a", 0.0768, 0.4102, 0.1723], ["C", "4a", 0.1124, 0.0532, 0], ["C", "4a", 0.1509, 0.2513, 0.0931], ["C", "4a", 0.1745, 0.8849, 0.9091], ["H", "4a", 0.1947, 0.198, 0.5658], ["H", "4a", 0.2336, 0.4604, 0.6807], ["N", "4a", 0.0149, 0.5313, 0.2363], ["N", "4a", 0.0796, 0.0314, 0.4911], ["N", "4a", 0.2214, 0.7428, 0.829], ["N", "4a", 0.2481, 0.3049, 0.1162]], "relaxed_in": "r²SCAN+rVV10", "before_relaxation": {"source": "a measured one from the Crystallography Open Database", "space_group": "Pca2_1", "cell": {"a": 13.315, "b": 5.749, "c": 7.177}, "sites": [["C", "4a", 0.0066, 0.0116, 0], ["C", "4a", 0.0764, 0.406, 0.171], ["C", "4a", 0.1118, 0.0533, 0.0027], ["C", "4a", 0.1495, 0.2448, 0.091], ["C", "4a", 0.1739, 0.8848, 0.9122], ["H", "4a", 0.2092, 0.207, 0.5669], ["H", "4a", 0.239, 0.425, 0.6679], ["N", "4a", 0.0189, 0.5274, 0.2345], ["N", "4a", 0.0767, 0.0304, 0.4945], ["N", "4a", 0.2193, 0.747, 0.8355], ["N", "4a", 0.2454, 0.2994, 0.1139]]}}, "values": {"formation_energy_eV_per_atom": 0.284, "energy_above_hull_meV_per_atom": 398, "cohesive_energy_eV_per_atom": 5.39, "band_gap_eV": 2.62, "gap_is_direct": true, "least_direct_gap_eV": 2.62, "density_g_per_cm3": 1.52, "volume_Å3_per_atom": 11.7, "magnetic_order": "none", "covalent_groups_of_non_metals_per_formula_unit": {"C5H2N4": 1}, "dimensions_of_bonding": 0, "is_polar": true, "nearest_neighbours_Å": {"H–N": 1.02, "C–N": 1.15, "C–C": 1.4}, "neighbours": {"C1, C2 and C5": "1 N at 1.15 to 1.16 Å and 1 C at 1.41 to 1.44 Å (N–C–C 177 to 178°)", "C3": "3 C (1 at 1.40 and 2 at 1.41 Å)", "C4": "1 N at 1.32 Å and 2 C at 1.40 and 1.44 Å", "H1 and H2": "1 N at 1.02 to 1.03 Å, facing 1 N at 1.86 to 1.92 Å (N–H···N 170 to 172°)", "N1, N2 and N3": "1 C at 1.15 to 1.16 Å", "N4": "2 H at 1.02 and 1.03 Å (120° apart) and 1 C at 1.32 Å"}, "lowest_mixture_of_other_formulas": [{"formula": "C3H6N6", "space_group": "P2_1/c", "share_of_atoms": 0.455, "formation_energy_eV_per_atom": -0.23}, {"formula": "C", "share_of_atoms": 0.364}, {"formula": "N2", "space_group": "P4_2/mnm", "share_of_atoms": 0.182, "formation_energy_eV_per_atom": -0.047, "structure_is_from": "the Materials Project"}], "energy_above_that_mixture_meV_per_atom": 398}, "measured": ["Measured at 295 K: a = 13.315 Å, b = 5.749 Å and c = 7.177 Å (Tafeenko et al., Acta Crystallographica C, 2005; COD 2015077). The relaxed volume is 6.3% smaller. In the measured cell, the relaxed fractional coordinates put every atom but H within 0.07 Å of its measured place, and every H within 0.24 Å. A measured place of H is often rough, above all where it was found with X-rays, which hardly see H and put it too near the atom that it is bonded to.", "Measured: volume 12.49 Å³/atom (295 K, diffraction)."], "notes_on_the_results": {"notes": ["DFT reaches this structure both by itself and after a learned potential has taken the relaxation's first steps. No distortion of lower symmetry was looked for, except any that an order of spins or orbitals brings, so the crystal may be unstable against one.", "Its volume ends 6% smaller than in the measured structure from which it began. The calculation leaves out thermal and zero-point expansion.", "The strongest bonds, judged by their lengths, form separate C₅H₂N₄ groups, and the shortest contact between those is H–N at 1.86 Å. Between atoms other than H it is N–N at 2.88 Å.", "The relaxed crystal is itself among the listed phases, and the Materials Project or the COD lists a sample in its space group.", "No moments survive from a start with parallel spins.", "The band gap is direct, at Γ."]}, "run_times": {"relaxation_and_ground_state": ["The learned potential PET-MAD, first guess at the structure, which DFT may not use (44 atoms): 21 s on 4 vCPUs (AMD EPYC).", "r²SCAN+rVV10 single point, 2 runs (44 atoms, 16 k-points, spin-polarised): 15 to 21 s each on 16 vCPUs (Intel Xeon).", "r²SCAN+rVV10 relaxation, 4 runs (44 atoms): from 16 s (16 k-points, 10 steps) to 30 s (80 k-points, 2 steps) on 16 vCPUs, summing to 81 s.", "r²SCAN+rVV10 single point with band energies, 2 runs (44 atoms, 16 k-points): 6 s (bands at 4 k-points) and 52 s (bands at 58 k-points) on 16 vCPUs.", "Together these used 48 vCPU-minutes."]}}